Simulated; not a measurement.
{"formula": "CsI", "space_group": "Fm-3m", "property": "Seebeck coefficient against doping and temperature", "of": {"carriers": "holes"}, "method": {"name": "Boltzmann equation at a constant relaxation time, on r²SCAN's bands with spin–orbit coupling and without rVV10", "program": "The DFT code and BoltzTraP2 26.3.1", "known_error": "In our only tests with gaps over 1 eV in r²SCAN, on three oxides and TiCoSb, whose gaps reach 2.2 eV, it fell short of all 14 measured coefficients, typically by a third."}, "notes": ["BoltzTraP2 interpolated the bands from 57 k-points that symmetry leaves distinct, and misses further points near the edges by about 1 meV.", "Each mass is that of one parabolic band with as many holes and the same conductivity or Seebeck coefficient.", "While one sign of carrier conducts, the coefficient depends on how the relaxation time changes with energy, and not on its length. The second set of values has scattering in proportion to the density of states, which in doped crystals missed measurements by more, nearly always falling short, and sometimes had the wrong sign.", "Doping only moves the Fermi level in the static crystal's bands, which is crude at 10²¹ per cm³. Phonon drag and polarons are left out, and whether the crystal can be so doped or so heated isn't calculated.", "The remaining notes are on the crystal's structure and ground state.", "A real form can lie above another if it is made at high pressure or temperature. DFT can also misrank two forms, as r²SCAN puts rutile above anatase, and hcp Co above bcc.", "The gap of a halide in r²SCAN+rVV10 is typically 25 to 35% too narrow, by our tests.", "With spin–orbit coupling a gap in r²SCAN+rVV10 is usually too narrow, so it needn't be nearer the real one than the gap without."], "caution": "Some of these results are doubtful; see the notes after them.", "values": {"net_doping_per_cm3": [1e+18, 1e+19, 1e+20, 1e+21], "seebeck_coefficient_microvolt_per_K": {"300 K": [682, 484, 292, 132], "600 K": [776, 578, 381, 190], "900 K": [816, 617, 419, 222]}, "seebeck_coefficient_with_scattering_by_density_of_states_microvolt_per_K": {"300 K": [594, 397, 207, 69], "600 K": [705, 507, 310, 131], "900 K": [761, 562, 365, 173]}, "conductivity_over_relaxation_time_1e18_per_ohm_m_s": {"300 K": [0.014, 0.14, 1.4, 13], "600 K": [0.011, 0.11, 1.1, 10], "900 K": [0.0085, 0.084, 0.84, 7.8]}, "fermi_level_below_the_valence_band_top_eV": {"300 K": [-0.14, -0.08, -0.01, 0.07], "600 K": [-0.34, -0.22, -0.1, 0.03], "900 K": [-0.57, -0.39, -0.21, -0.02]}, "conductivity_mass_in_electron_masses": {"300 K": [2.0, 2.0, 2.0, 2.2], "600 K": [2.5, 2.5, 2.6, 2.8], "900 K": [3.3, 3.3, 3.4, 3.6]}, "seebeck_mass_in_electron_masses": {"300 K": [4.3, 4.3, 4.4, 5.1], "600 K": [4.5, 4.5, 4.5, 4.4], "900 K": [4.0, 4.0, 4.0, 3.9]}, "highest_power_factor_over_relaxation_time_1e10_W_per_m_K2_s": {"300 K": 22, "600 K": 37, "900 K": 39}, "doping_at_that_power_factor_per_cm3": {"300 K": 1e+21, "600 K": 1e+21, "900 K": 1e+21}, "seebeck_coefficient_at_that_power_factor_microvolt_per_K": {"300 K": 134, "600 K": 190, "900 K": 222}, "gap_of_these_bands_eV": 4.26}, "structure": {"cell": {"a": 7.674}, "sites": [["Cs", "4a", 0, 0, 0], ["I", "4b", 0.5, 0.5, 0.5]], "relaxed_in": "r²SCAN+rVV10", "starting_structure": "a calculated one from the Materials Project"}, "ground_state": {"method": "r²SCAN+rVV10", "program": "dft", "energy_above_hull_meV_per_atom": 41, "magnetic_order": "none"}, "notes_on_the_results": {"notes": ["The bands have a gap of 4.26 eV, against a gap of 4.57 eV without spin–orbit coupling. Without spin–orbit coupling the ground state has a narrower gap, of 4.45 eV, but these bands' own was kept.", "Within 0.3 eV of their top, the valence bands have maxima at Γ (one valley, shared by 2 bands).", "The highest power factor is sought among the dopings of 10¹⁷ to 10²¹ per cm³ that give the coefficient the carriers' own sign, and leave the Fermi level within 0.5 eV of the gap. At 600 and 900 K it is still rising at one of those limits.", "The remaining notes are on the crystal's structure and ground state.", "The crystal lies 41 meV per atom above another structure of this formula, a measured one (COD 9008790) in space group Pm-3m."]}, "run_times": {"this_property": ["r²SCAN single point, 2 runs (2 atoms): 4 s (5×5×5 k-mesh) and 4 s (7×7×7 k-mesh) on 4 vCPUs (AMD EPYC).", "r²SCAN single point with band energies, 2 runs (2 atoms, 5×5×5 k-mesh): 5 s (bands at 2 k-points) and 6 s (bands at 29 k-points) on 4 vCPUs.", "r²SCAN+SOC single point with band energies, 3 runs (2 atoms, 5×5×5 k-mesh): from 6 s (bands at 10 k-points) to 14 s (bands at 51 k-points) on 4 vCPUs (AMD EPYC), summing to 29 s.", "BoltzTraP2, band interpolation and Boltzmann transport (2 atoms, 5 bands, 57 irreducible k-points): 5 s on 4 vCPUs (AMD EPYC).", "BoltzTraP2, band interpolation and search for valleys (2 atoms, 5 bands, 57 irreducible k-points): 3 s on 4 vCPUs (AMD EPYC).", "Together these used 3.7 vCPU-minutes."]}}